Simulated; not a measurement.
{"formula": "RbPaBr5", "space_group": "C2/c", "property": "electric field gradients and quadrupole couplings", "method": {"name": "r²SCAN+rVV10", "program": "dft", "known_error": "In our tests on 74 crystals, none a known magnet or with a U, 83 quadrupole couplings lay typically 10% from the measured ones, but small ones can be far off, and in four salts with nearly degenerate d orbitals Fe's Mössbauer splittings were mostly 1.6 to 3 times too large."}, "notes": ["The gradients are for atoms at rest. Vzz is the tensor's principal value of largest size. A coupling is the size of eQVzz/h, for the isotope's tabulated quadrupole moment Q (Stone, IAEA, INDC(NDS)-0833, 2021). A site's number counts its element's sites in the structure's order.", "Spin–orbit coupling is left out, which can move the gradients at and beside Pa. In our tests it moved some heavy elements' by next to nothing, and Bi's in Bi₂Se₃ by over half.", "The gradients are those of the magnetic state, whose order, uneven filling of the orbitals or slight distortion can give a site a gradient or an asymmetry that the structure's symmetry forbids. Where it makes a site's atoms differ, the largest is given. An NQR line leaves out the hyperfine field of that order, which would split it.", "The remaining notes are on the crystal's structure and ground state.", "Few compounds of Pa have been made, so a missing competing phase is likelier than usual.", "A partly filled 5f shell has several states in r²SCAN, and a calculation can end in one that is up to 0.1 eV per atom above the lowest, with another gap and another ranking of the magnetic orders.", "r²SCAN puts the filled 5f levels of protactinium too high and the empty ones too low, so the real gap may be much wider than r²SCAN's, as it was by 1.5 to 2 eV in our tests of three dioxides.", "With spin–orbit coupling a gap in r²SCAN+rVV10 is usually too narrow, so it needn't be nearer the real one than the gap without.", "r²SCAN+rVV10 can choose the wrong magnetic order, or give one to a crystal that really has none."], "caution": "The crystal's structure or ground state is in some doubt; see the notes after the results.", "structure": {"cell": {"a": 12.444, "b": 7.704, "c": 11.69, "beta": 114.33}, "sites": [["Rb", "4e", 0, 0.5031, 0.25], ["Pa", "4a", 0, 0, 0], ["Br", "4e", 0, 0.0378, 0.25], ["Br", "8f", 0.1207, 0.3113, 0.04], ["Br", "8f", 0.2042, 0.1827, 0.6203]], "relaxed_in": "r²SCAN+rVV10", "starting_structure": "a calculated one from the Alexandria database"}, "values": {"sites": {"Rb": {"Vzz_1e21_V_per_m2": -2.32, "asymmetry": 0.41, "isotope": "87Rb", "quadrupole_coupling_size_MHz": 7.48, "highest_NQR_line_MHz": 3.84}, "Pa": {"Vzz_1e21_V_per_m2": null}, "Br1": {"Vzz_1e21_V_per_m2": 18.0, "asymmetry": 0.44, "Vzz_axis": "along c (towards a neighbouring Pa)", "isotope": "79Br", "quadrupole_coupling_size_MHz": 134, "highest_NQR_line_MHz": 69.2}, "Br2": {"Vzz_1e21_V_per_m2": -6.63, "asymmetry": 0.73, "Vzz_axis": "at 88° to its shortest bond (to Pa)", "isotope": "79Br", "quadrupole_coupling_size_MHz": 49.5, "highest_NQR_line_MHz": 26.9}, "Br3": {"Vzz_1e21_V_per_m2": 5.56, "asymmetry": 0.43, "Vzz_axis": "towards a neighbouring Pa", "isotope": "79Br", "quadrupole_coupling_size_MHz": 41.5, "highest_NQR_line_MHz": 21.4}}}, "ground_state": {"method": "r²SCAN+rVV10", "program": "dft", "energy_above_hull_meV_per_atom": 59, "magnetic_order": "antiferromagnetic", "kind_of_order_is_decided_in_this_method": false}, "notes_on_the_results": {"notes": ["In 10²¹ V/m², Vzz comes out as +43.6 (asymmetry 0.25) at Pa. That isn't given as a value, since the f shell may be partly filled, and this calculation can't be relied on for which of its orbitals are filled.", "By Löwdin's projections, Br1's p orbital along the axis of Vzz holds 1.65 electrons, and the two across it 1.84 each on average; Br2's p orbital along the axis of Vzz holds 1.84 electrons, and the two across it 1.77 each on average; Br3's p orbital along the axis of Vzz holds 1.72 electrons, and the two across it 1.81 each on average. These counts move charge from anions to cations, so they compare only between sites with like neighbours, and to about 0.03 electron. In our tests an imbalance of under 0.2 electron followed the gradient poorly.", "The remaining notes are on the crystal's structure and ground state.", "The crystal's relaxation moved far from the starting structure.", "The ground state's moments on protactinium are the spins alone, without the orbital moments that spin–orbit coupling brings. The real moments on protactinium, and their order, may be quite different, or they may vanish.", "The magnetic order is undecided, since the lowest states are too close to rank with confidence.", "The gap depends on the order: in r²SCAN+rVV10 and on the same k-points, another state, with a net moment of 1.0 μB per formula unit, has a gap that is 0.11 eV narrower."]}, "run_times": {"this_property": ["r²SCAN+rVV10 single point with electric field gradients (14 atoms, 75 k-points, spin-polarised): 94 s on 16 vCPUs (Intel Xeon).", "r²SCAN+rVV10 single point (14 atoms, 75 k-points, spin-polarised): 98 s on 16 vCPUs (Intel Xeon).", "Together these used 51 vCPU-minutes."]}}